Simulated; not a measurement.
{"formula": "YMo0.5Mn0.5B4", "space_group": "Pbam", "property": "random alloy", "of": {"alloy": "YMo1-xMnxB4", "x": 0.5}, "method": {"name": "r²SCAN on a special quasirandom cell of 96 atoms, at 0 K and without the entropy of mixing", "program": "The DFT code, and icet 4.0 for the arrangement", "known_error": "We have no test on such alloys, and in our tests on eight alloys of two metals, the mixing energy missed the measured or fitted one by 17 meV per atom on average, and by 48 in Cu–Au."}, "notes": ["In our tests two codes' mixing energies differed by up to 1.3 meV per atom, which here would be 0.03 eV in the interaction parameter.", "In our tests on metals, r²SCAN made strong magnets' moments 14% too large on average, and gave moments to many that have no magnetic order, which can also shift a mixing energy.", "The distances are means over each shared site's 11 nearest atoms."], "values": {"mixing_energy_meV_per_atom": 19.9, "interaction_parameter_eV_per_shared_site": 0.477, "formation_energy_eV_per_atom": -0.645, "net_spin_moment_μB_per_atom": null, "mean_sizes_of_spin_moments_in_atomic_spheres_μB": {"Mo": 0.13, "Mn": 2.24}, "density_g_per_cm3": 5.65, "volume_Å3_per_atom": 10.17, "volume_above_vegards_law_percent": 0.3, "mean_nearest_neighbour_distances_Å": {"Mo–Mo": 2.48, "Mo–Mn": 2.51, "Mo–B": 2.35, "Mn–Mn": 2.57, "Mn–B": 2.31}}, "structure": {"cell": {"a": 5.989, "b": 11.587, "c": 3.519}, "sites": [["Y", "4g", 0.127, 0.1503, 0], [{"Mo": 0.5, "Mn": 0.5}, "4g", 0.1307, 0.4149, 0], ["B", "4h", 0.0249, 0.6923, 0.5], ["B", "4h", 0.1133, 0.5471, 0.5], ["B", "4h", 0.1353, 0.9683, 0.5], ["B", "4h", 0.2146, 0.8144, 0.5]], "relaxed_in": "r²SCAN", "starting_structure": "one between the relaxed YMoB4 and YMnB4, both begun in the structure of YMoB4, which is a measured one from the Crystallography Open Database"}, "ground_state": {"method": "r²SCAN", "program": "dft", "energy_above_hull_meV_per_atom": 20}, "notes_on_the_results": {"notes": ["The cell has no gap in r²SCAN, so HSE06 wasn't run.", "The mixing energy takes the end members on the cell's own k-points, and would be 19.9 meV per atom with them on their usual meshes. In our tests on small cells of metals, the k-points left errors of up to 4 meV per atom in the mixing energy.", "The cell's spins were started in the antiferromagnetic order that was found for YMnB4. No other start was tried, so a lower state may exist, and a real alloy's spins may be disordered. The mixing energy is taken from each end member's own lowest state, which for YMoB4 has no moments.", "The cell's net moment of 0.05 μB per atom doesn't count as a value, since it depends on how this one arrangement shares the atoms between the two directions of spin.", "The structure is the supercell's average, in YMoB4's symmetry, and the atoms lie up to 0.07 Å from its sites. A learned potential took the relaxation's first steps, and DFT finished it.", "The formation energy is relative to hcp Y (ferromagnetic in r²SCAN, unlike the real metal; the moments lower that metal by about 40 meV per Y atom), bcc Mo, antiferromagnetic δ-Mn (lower in r²SCAN than its usual form) and α-rhombohedral B."]}, "run_times": {"this_property": ["r²SCAN single point, 5 runs (24 atoms): from 9 s (162 k-points) to 30 s (192 k-points) on 4 vCPUs, summing to 98 s.", "r²SCAN relaxation, 2 runs (24 atoms): 12 s (72 k-points, 6 steps) and 22 s (64 k-points, 7 steps) on 4 vCPUs.", "r²SCAN single point with band energies, 3 runs (24 atoms, 135 k-points): from 16 s (bands at 7 k-points) to 47 s (bands at 128 k-points) on 4 vCPUs (Intel Xeon 6975P-C), summing to 80 s.", "The learned potential PET-OMat, first guess at the structure, which DFT may not use (24 atoms): 12 s on 4 vCPUs (AMD EPYC).", "r²SCAN single point, 2 runs (24 atoms): 14 s (162 k-points, light settings) and 17 s (48 k-points, spin-polarised) on 4 vCPUs (AMD EPYC).", "r²SCAN single point, 29 runs: from 9 s (24 atoms, 112 k-points, spin-polarised, light settings) to 7.6 min (96 atoms, 112 k-points, spin-polarised) on 16 vCPUs (AMD EPYC), summing to 19 min.", "r²SCAN relaxation, 6 runs: from 13 s (24 atoms, 180 k-points, 6 steps) to 8.8 min (96 atoms, 48 k-points, spin-polarised, 7 steps) on 16 vCPUs (AMD EPYC), summing to 12 min.", "r²SCAN single point with band energies (48 atoms, 240 k-points, bands at 159 k-points, spin-polarised): 2.4 min on 16 vCPUs (AMD EPYC).", "The learned potential PET-OMat, relaxations of the shaken end members, with the choice of their supercell (96 atoms): 53 s on 4 vCPUs (AMD EPYC).", "icet and the learned potential PET-OMat, search for a special quasirandom structure, and its relaxation to start DFT from (96 atoms): 61 s on 4 vCPUs (AMD EPYC).", "Together these used 9.3 vCPU-hours.", "Its runs, timed or not, include those on its pure end members."]}}